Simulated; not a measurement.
{"formula": "CaInAlS4", "space_group": "Cmcm", "property": "relaxed structure and formation energy", "method": {"name": "r²SCAN", "program": "dft", "known_error": "On compounds other than oxides and halides in our tests, it missed measured formation enthalpies by 0.06 eV per atom and volumes by 1.6% on average. Its competing phases and elements may have used any of our builds. Put on one zero, their energies agreed within 0.13 meV per atom in nine of ten, but about one magnetic run in fifty ended in another state."}, "notes": ["A learned potential took the relaxation's first steps, and DFT finished it. No distortion of lower symmetry was looked for, except any that an order of spins or orbitals brings, so the crystal may be unstable against one.", "The hull is built from a list of measured and predicted phases of these elements, in the same method. Most of those were relaxed by a learned potential and then loosely by DFT, which in a few left the potential's cell as it was.", "A label such as S1 counts that element's sites, in the structure's order.", "Our list of phases has no other structure of this formula, so none was compared.", "The gap in r²SCAN is typically 20 to 30% too narrow, by our tests."], "values": {"formation_energy_eV_per_atom": -1.41, "energy_above_hull_meV_per_atom": 35, "cohesive_energy_eV_per_atom": 4.25, "band_gap_eV": 1.92, "gap_is_direct": true, "least_direct_gap_eV": 1.92, "density_g_per_cm3": 3.04, "volume_Å3_per_atom": 24.18, "magnetic_order": "none", "dimensions_of_bonding": 3, "is_polar": false, "nearest_neighbours_Å": {"Al–S": 2.24, "In–S": 2.45, "Ca–S": 2.81}, "neighbours": {"Ca": "6 S (2 at 2.81 and 4 at 2.82 Å) [CaS₆ octahedron, angles 87 to 93°]", "In": "4 S (2 at 2.45 and 2 at 2.52 Å) [InS₄, with angles of 87, 113 and 116°]", "Al": "4 S (2 at 2.24 and 2 at 2.28 Å) [AlS₄ tetrahedron, angles 98 to 113°]", "S1": "1 Al at 2.24 Å, 1 In at 2.45 Å (Al–S–In 111°) and 1 Ca at 2.81 Å", "S2": "1 Al at 2.28 Å, 1 In at 2.52 Å (Al–S–In 88°) and 2 Ca at 2.82 Å"}, "shortest_distances_of_other_pairs_Å": {"In–Al": 3.32, "Ca–Ca": 3.87}, "lowest_mixture_of_other_formulas": [{"formula": "CaAl2S4", "space_group": "Fddd", "share_of_atoms": 0.5, "formation_energy_eV_per_atom": -1.638, "structure_is_from": "the Materials Project"}, {"formula": "In2S3", "space_group": "I4_1/amd", "share_of_atoms": 0.357, "formation_energy_eV_per_atom": -0.767, "structure_is_from": "the Materials Project"}, {"formula": "CaS", "space_group": "Fm-3m", "share_of_atoms": 0.143, "formation_energy_eV_per_atom": -2.461, "structure_is_from": "the Materials Project"}], "energy_above_that_mixture_meV_per_atom": 35}, "structure": {"cell": {"a": 7.555, "b": 11.586, "c": 7.733}, "sites": [["Ca", "4a", 0, 0, 0], ["In", "4c", 0, 0.3543, 0.25], ["Al", "4c", 0, 0.6413, 0.25], ["S", "8f", 0, 0.242, 0.5186], ["S", "8g", 0.2287, 0.5123, 0.25]], "relaxed_in": "r²SCAN", "before_relaxation": {"source": "a calculated one from the Alexandria database", "space_group": "Cmcm", "cell": {"a": 7.599, "b": 11.674, "c": 7.776}, "sites": [["Ca", "4a", 0, 0, 0], ["In", "4c", 0, 0.3545, 0.25], ["Al", "4c", 0, 0.6412, 0.25], ["S", "8f", 0, 0.2419, 0.519], ["S", "8g", 0.2289, 0.5125, 0.25]]}}, "notes_on_the_results": {"notes": ["Through its 6 S, Ca shares edges with 2 Ca, and corners with 6 In and 6 Al. Through its 4 S, In shares an edge with 1 Al, and corners with 6 Ca and 2 Al. Through its 4 S, Al shares an edge with 1 In, and corners with 6 Ca and 2 In.", "The formation energy is relative to fcc Ca, tetragonal In, fcc Al and orthorhombic S₈.", "No moments survive from a start with parallel spins.", "The band gap is direct, at Γ."]}, "run_times": {"relaxation_and_ground_state": ["The learned potential PET-MAD, first guess at the structure, which DFT may not use (14 atoms): 16 s on 4 vCPUs (AMD EPYC).", "r²SCAN single point, 2 runs (14 atoms): 14 s (36 k-points, spin-polarised) and 17 s (128 k-points) on 4 vCPUs (AMD EPYC).", "r²SCAN relaxation (14 atoms, 36 k-points, 5 steps): 16 s on 4 vCPUs (AMD EPYC).", "r²SCAN single point with band energies (14 atoms, 36 k-points, bands at 55 k-points): 8 s on 16 vCPUs (AMD EPYC).", "r²SCAN single point with band energies (14 atoms, 36 k-points, bands at 4 k-points): 8 s on 4 vCPUs (AMD EPYC).", "Together these used 6.9 vCPU-minutes."]}}